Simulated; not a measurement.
{"material": "amorphous Ge₂₆Se₆₉Te₅", "family": "selector and phase-change alloys", "design": {"base": "Se", "second": "Ge", "second_percent": 26, "third": "Te", "third_percent": 5, "fourth": null, "fourth_percent": 0}, "nominal_atomic_percent": {"Ge": 26.0, "Se": 69.0, "Te": 5.0}, "method": "One cell of this glass, which learned potentials quenched from the melt and DFT then relaxed. One cell's values scatter about the glass's. The melts were cooled under a load, which was chosen to bring six trial glasses near their measured densities. So fast a quench leaves more disorder than a real glass has, and the composition may really crystallise or unmix. VASP then calculated the cells in r²SCAN+rVV10 at one k-point, without spin. A cell counts as relaxed if no force is over 0.15 eV/Å. A learned potential proposes how the ions follow a strain or a field, and directions in which it slides are pinned. That can leave one cell's modulus a fifth too high. The moduli are Voigt's averages, an upper bound. Neighbours are counted within 0.4 Å of the sum of their covalent radii but not across four-membered rings, and their means are over the atoms. The mean bond length averages each kind of bond's median. The formation energy is from the elements' crystals and molecules, whose runs had their own cutoff and k-meshes, with no correction. The electrons' responses are plain r²SCAN's. The spectrum is of independent electrons on a finer mesh, with the empty bands raised by HSE06's shift. Tauc's line is fitted where α is 100,000 to 400,000 per cm. The index is at 1550 nm, from that spectrum alone. The index leaves out the defects' absorption, below the Tauc gap or under 0.25 eV in r²SCAN. A nearly gapless cell's index can be a fifth from the others'.", "check_against_measurements": {"summary": "Against measurements on chalcogenide films and glasses, this method's mean error, and its root-mean-square error in a change, were: density 3% low and 4% (32 cases, and 1 with no value); Young's modulus 14% low and 20% (32 cases); index 7% high and 11% (18 cases); dielectric constant κ 4% high and 24% (8 cases, and 2 with no value); Tauc gap 22% low and 29% (27 cases). Over amorphous materials of all sorts, they were 1% high and 2% for 50 bond lengths, and 1% high and 13% for 53 coordination numbers. Between like materials the Tauc gap did no better than predicting no change. There were too few cases to judge dielectric constant κ. No formation energy or thermal conductivity was compared.", "properties": {"density": {"bar": "met", "least_change_taken_as_resolved": "10%"}, "Young's modulus": {"bar": "missed, with an error in a change of 20%, against a bar of 13% and 44% for predicting no change", "least_change_taken_as_resolved": "22%"}, "refractive index": {"bar": "missed, with an error in a change of 11%, against a bar of 3.5% and 22% for predicting no change", "least_change_taken_as_resolved": "13%"}, "mean bond length": {"bar": "missed, with an error in a change of 2.7% among films, against a bar of 2% and 22% for predicting no change", "least_change_taken_as_resolved": "4%"}, "mean coordination number": {"bar": "missed, with an error in a change of 13% (15% among films), against a bar of 10% and 69% for predicting no change", "least_change_taken_as_resolved": "17%"}}, "failed": {"Tauc gap, between like materials": "an error in a change of 29%, against a bar of 9% and 24% for predicting no change"}}, "atoms_in_the_cell": {"Ge": 26, "Se": 69, "Te": 5}, "density_g_per_cm3": 4.146, "youngs_modulus_gpa": 14.21, "mean_coordination": 2.54, "mean_bond_length_angstrom": 2.394, "formation_energy_ev_per_atom": -0.163, "static_dielectric_constant": 7.673, "refractive_index": 2.441, "tauc_gap_ev": 1.796, "bulk_modulus_gpa": 10.777, "shear_modulus_gpa": 5.55, "electronic_dielectric_constant": 5.875, "hse06_gap_between_levels_at_gamma_ev": 1.821, "failures": [], "structure_from_the_learned_potential": {"cubic_cell_side_angstrom": 14.593, "positions_angstrom": {"Ge": [[2.978, 6.695, 8.168], [0.142, 2.177, 1.17], [7.704, 6.792, 0.582], [13.492, 13.498, 7.631], [2.16, 11.629, 14.504], [7.579, 3.804, 2.24], [8.336, 6.558, 4.121], [4.341, 13.25, 7.973], [14.412, 0.745, 4.686], [0.068, 10.107, 2.381], [11.242, 0.018, 9.457], [10.861, 7.461, 13.476], [0.757, 2.392, 12.691], [1.26, 7.429, 10.518], [10.466, 11.572, 11.458], [12.833, 8.866, 10.98], [6.322, 11.788, 6.134], [13.361, 5.449, 11.927], [1.154, 6.917, 3.595], [9.19, 2.749, 8.693], [8.746, 9.377, 6.148], [3.681, 12.381, 11.414], [4.389, 1.218, 12.291], [8.886, 6.13, 7.521], [14.101, 4.273, 3.848], [13.673, 11.749, 4.709]], "Se": [[14.469, 11.488, 0.493], [4.436, 4.868, 7.78], [7.061, 5.977, 6.017], [0.885, 14.379, 6.598], [6.016, 2.794, 11.648], [9.768, 7.94, 0.908], [7.534, 1.456, 2.66], [13.806, 2.829, 5.674], [0.796, 8.034, 1.531], [5.12, 13.698, 0.597], [13.663, 6.464, 4.674], [8.134, 12.694, 4.896], [9.319, 8.339, 8.218], [1.725, 4.674, 3.022], [9.442, 8.083, 11.626], [8.778, 10.184, 12.473], [2.949, 9.556, 13.621], [12.626, 9.013, 13.334], [11.94, 12.763, 12.903], [3.262, 4.56, 5.686], [5.398, 4.522, 2.923], [1.879, 13.131, 12.714], [6.151, 7.847, 13.759], [5.505, 13.903, 11.41], [0.827, 6.431, 12.621], [10.859, 2.221, 10.277], [3.581, 7.788, 10.205], [13.862, 3.301, 11.068], [12.874, 3.392, 2.006], [12.369, 6.674, 10.134], [2.376, 1.689, 11.096], [4.088, 1.163, 0.092], [4.464, 2.353, 3.032], [3.592, 2.276, 5.286], [2.809, 8.609, 6.71], [3.466, 12.504, 1.727], [6.612, 7.283, 2.635], [7.804, 0.894, 8.637], [9.412, 13.205, 10.107], [13.408, 11.219, 6.996], [4.754, 10.553, 12.489], [14.084, 0.798, 13.957], [3.179, 7.803, 4.573], [8.381, 4.864, 9.46], [4.181, 12.674, 5.657], [10.882, 5.133, 6.688], [13.458, 13.871, 9.99], [9.829, 3.062, 6.431], [6.395, 9.44, 5.856], [12.528, 10.118, 3.418], [11.649, 5.223, 13.553], [2.664, 12.172, 9.252], [7.797, 4.49, 14.557], [1.32, 0.933, 2.843], [12.701, 13.818, 3.984], [10.438, 1.363, 0.334], [0.774, 6.016, 8.685], [9.824, 1.149, 2.674], [9.678, 11.569, 6.279], [6.472, 12.342, 8.441], [4.158, 1.007, 8.306], [1.584, 3.649, 14.522], [0.386, 9.6, 10.383], [1.312, 11.207, 4.072], [11.466, 0.0, 7.084], [9.498, 4.682, 3.313], [8.486, 12.681, 14.492], [11.566, 10.41, 9.744], [9.919, 8.261, 4.42]], "Te": [[10.866, 12.261, 0.55], [6.1, 1.67, 6.815], [4.533, 4.901, 11.349], [6.758, 6.509, 11.662], [8.462, 0.587, 13.704]]}}, "structure_relaxed_by_dft": {"cubic_cell_side_angstrom": 14.728, "positions_angstrom": {"Ge": [[3.04, 6.627, 8.313], [0.17, 2.166, 1.246], [7.8, 6.881, 0.563], [13.616, 13.664, 7.689], [2.185, 11.739, 14.574], [7.651, 3.907, 2.257], [8.437, 6.639, 4.135], [4.387, 13.384, 8.049], [14.53, 0.786, 4.767], [0.126, 10.227, 2.42], [11.334, 0.034, 9.531], [10.98, 7.558, 13.593], [0.77, 2.442, 12.899], [1.272, 7.412, 10.64], [10.659, 11.658, 11.519], [12.947, 8.897, 11.06], [6.399, 11.856, 6.273], [13.486, 5.49, 12.103], [1.033, 6.956, 3.695], [9.247, 2.712, 8.68], [8.782, 9.381, 6.306], [3.687, 12.521, 11.481], [4.413, 1.262, 12.408], [8.854, 6.088, 7.542], [14.151, 4.275, 3.902], [13.847, 11.901, 4.769]], "Se": [[14.641, 11.556, 0.49], [4.565, 4.874, 7.863], [7.084, 5.996, 5.963], [0.886, 14.556, 6.657], [6.081, 2.784, 11.721], [9.874, 8.027, 0.886], [7.653, 1.55, 2.631], [13.878, 2.857, 5.753], [0.839, 8.12, 1.623], [5.165, 13.903, 0.586], [13.614, 6.481, 4.637], [8.312, 12.714, 5.13], [9.254, 8.268, 8.352], [1.659, 4.707, 3.152], [9.594, 8.16, 11.725], [8.978, 10.281, 12.573], [2.956, 9.679, 13.638], [12.764, 9.104, 13.42], [12.231, 12.81, 12.907], [3.335, 4.647, 5.772], [5.456, 4.654, 2.92], [1.882, 13.259, 12.791], [6.28, 7.94, 13.84], [5.496, 14.071, 11.505], [0.833, 6.469, 12.775], [10.945, 2.269, 10.274], [3.598, 7.803, 10.33], [13.922, 3.292, 11.326], [12.972, 3.272, 2.081], [12.512, 6.671, 10.261], [2.39, 1.831, 11.26], [4.127, 1.218, 0.075], [4.508, 2.504, 3.048], [3.692, 2.348, 5.344], [2.801, 8.57, 6.892], [3.477, 12.67, 1.637], [6.748, 7.425, 2.629], [7.93, 0.801, 8.542], [9.549, 13.355, 10.295], [13.612, 11.369, 7.061], [4.779, 10.686, 12.562], [14.305, 0.769, 14.162], [3.033, 7.894, 4.691], [8.196, 4.745, 9.381], [4.269, 12.761, 5.742], [10.899, 5.162, 6.75], [13.566, 14.03, 10.046], [9.926, 3.06, 6.433], [6.435, 9.496, 5.979], [12.706, 10.274, 3.449], [11.781, 5.323, 13.735], [2.669, 12.334, 9.316], [7.851, 4.573, 14.699], [1.364, 1.011, 2.972], [12.845, 13.97, 4.048], [10.472, 1.459, 0.153], [0.838, 5.92, 8.842], [9.957, 1.367, 2.588], [9.703, 11.565, 6.626], [6.497, 12.44, 8.577], [4.222, 1.014, 8.368], [1.518, 3.736, 0.025], [0.378, 9.577, 10.419], [1.351, 11.349, 4.121], [11.537, 14.663, 7.143], [9.616, 4.782, 3.302], [8.649, 12.819, 14.378], [11.698, 10.448, 9.785], [10.005, 8.345, 4.564]], "Te": [[11.001, 12.543, 0.398], [6.134, 1.71, 6.851], [4.642, 4.927, 11.457], [6.854, 6.541, 11.773], [8.444, 0.702, 13.783]]}}, "run_times": ["melt and quench on a learned NEP in LAMMPS, and an anneal on PET-MAD-S 1.6, 6 runs (100 atoms): 818 to 937 s each on 4 vCPUs (AMD EPYC, Intel Xeon).", "r²SCAN+rVV10 relaxation in VASP, 6 runs (100 atoms): 392 to 1,529 s each on 16 vCPUs (AMD EPYC, Intel Xeon).", "r²SCAN response to a field in VASP, 4 runs (100 atoms): 997 to 1,492 s each on 16 vCPUs (AMD EPYC, Intel Xeon).", "r²SCAN+rVV10 force constants in VASP, 4 runs (100 atoms): 456 to 1,003 s each on 16 vCPUs (AMD EPYC, Intel Xeon).", "r²SCAN+rVV10 elastic constants in VASP, 6 runs (100 atoms): 509 to 1,298 s each on 16 vCPUs (AMD EPYC, Intel Xeon).", "HSE06 levels in VASP, 4 runs (100 atoms): 143 to 209 s each on 16 vCPUs (AMD EPYC).", "r²SCAN optical spectrum in VASP, 4 runs (100 atoms): 423 to 644 s each on 16 vCPUs (AMD EPYC, Intel Xeon)."]}